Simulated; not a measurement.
{"formula": "BaLa2IrO6(O2)", "space_group": "P2/m", "property": "refractive index and optical absorption", "method": {"name": "r²SCAN by independent particles, moved to HSE06's gap, without excitons, local fields, phonons or spin–orbit coupling", "program": "dft", "known_error": "We have no test on magnets, and in our tests on 54 other crystals with direct gaps over 1.2 eV, it missed the refractive index measured below the gap by 3% on average."}, "notes": ["Local fields, which are strong in an O–O pair, would lower the index most along its bond, and can halve the birefringence.", "Spin–orbit coupling, which is left out, may change the gap and this spectrum.", "The onsets share the error of HSE06's gap. In our one test on a magnet of a 4d or 5d metal HSE06's gap was about 2 eV wider than the measured one, and in 44 magnetic insulators of 3d metals it missed by 0.7 eV on average.", "The remaining notes are on the crystal's structure and ground state.", "With spin–orbit coupling a gap in r²SCAN is usually too narrow, so it needn't be nearer the real one than the gap without.", "The magnetic orders were compared without spin–orbit coupling, which is strong on Ir, and can change which is lowest.", "r²SCAN can choose the wrong magnetic order, or give one to a crystal that really has none."], "caution": "Some of these results are doubtful; see the notes after them.", "values": {"refractive_index_at_long_wavelengths": 2.47, "electronic_permittivity": 6.09, "refractive_index_at_589_nm": 3.41, "refractive_index_at_589_nm_by_polarisation": {"nearly perpendicular to the ab plane": 2.96, "along b": 3.54, "at 6° from a": 3.69}, "birefringence_at_long_wavelengths": 0.108, "birefringence_at_589_nm": 0.727, "abbe_number": null, "onset_of_direct_absorption_at_1_per_μm_eV": 2.06, "onset_above_band_gap_eV": 0.04, "onset_of_direct_absorption_at_10_per_μm_eV": 2.2, "direct_absorption_at_589_nm_per_μm": 3.1, "efficiency_of_an_ideal_solar_cell_0.5_μm_thick_by_direct_absorption_percent": 20.1}, "structure": {"cell": {"a": 4.39, "b": 5.42, "c": 7.226, "beta": 107.24}, "sites": [["Ba", "1a", 0, 0, 0], ["La", "2n", 0.3352, 0.5, 0.7004], ["Ir", "1g", 0.5, 0, 0.5], ["O", "2m", 0.3911, 0, 0.742], ["O", "2n", 0.167, 0.5, 0.001], ["O", "4o", 0.2081, 0.2632, 0.3864]], "relaxed_in": "r²SCAN", "starting_structure": "a calculated one from the Alexandria database"}, "ground_state": {"method": "r²SCAN", "program": "dft", "energy_above_hull_meV_per_atom": 44, "magnetic_order": "antiferromagnetic"}, "notes_on_the_results": {"notes": ["Every transition is moved up by 1.10 eV, which makes the least direct gap 2.06 eV, as in HSE06. The band gap in HSE06 is 2.02 eV, and without phonons nothing is absorbed between the two.", "The transition across r²SCAN's least direct gap is weak: its Kane energy 2|p|²/m is 0.04 eV, as a mean over polarisations. No transition at that point up to 3.0 eV higher has a mean Kane energy of 1 eV.", "The polarisations' onsets lie close together: their spread, from where one reaches 1 per μm to where all do, is 0.04 eV.", "Up to 9 eV, the mean ε₂, smoothed by 0.1 eV, has peaks of 9.0 at 2.3 eV, 4.6 at 3.6 eV and 2.1 at 4.7 eV.", "Light of 589 nm lies above the direct gap, so the index there is the real part of a complex one, which we haven't tested and which can change fast with the wavelength. The mean index doesn't rise from 656 nm to 486, where it is 2.90 and 1.62, so it has no Abbe number.", "Sunlight (AM1.5G) offers 14.2 mA/cm² above the band gap of 2.02 eV, of which a film 500 nm thick on a mirror, with no reflection at its front, absorbs 12.8. With only the radiative loss of a perfect absorber with that gap, a film's efficiency would be 20.1%. That is as uncertain as the absorption near the edge.", "The shift exceeds the gap that it corrects, so the strength of the absorption near the edge is uncertain. Where that absorption is strong, the index is uncertain too, even at long wavelengths. In a magnet one shift for all transitions is crude, and those within an ion's own shell, which colour many such crystals, are missing. If p, d or f levels of Ir form a band edge, spin–orbit coupling mixes them, which can brighten a weak or forbidden transition, though not one that parity forbids. r²SCAN misplaces the f levels of La, so the transitions from or to them are unreliable.", "The remaining notes are on the crystal's structure and ground state.", "Without a U, the gap in r²SCAN of a compound with moments on an open d shell can be several times too narrow."]}, "run_times": {"this_property": ["HSE06 single point with band energies (24 atoms, 3×3×3 k-mesh, bands at 6 k-points, spin-polarised): 65 s on 16 vCPUs (AMD EPYC).", "r²SCAN single point with independent-particle optics (24 atoms, 128 k-points, 64-point k-mesh for the optics, 236 bands, k·p interpolation between the k-points, spin-polarised): 1.9 min on 16 vCPUs (AMD EPYC).", "r²SCAN single point with independent-particle optics (24 atoms, 128 k-points, 1 k-point for the optics, 99 empty bands, spin-polarised): 40 s on 16 vCPUs (AMD EPYC).", "Together these used 58 vCPU-minutes."]}}